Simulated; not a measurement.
{"formula": "Zr2Ti2In3", "space_group": "Cmmm", "property": "a calculation that gave no result", "of": {"calculation": "magnetocrystalline anisotropy", "settings": {"functional": "r2SCAN", "self-consistent": false}}, "method": {"name": "magnetocrystalline anisotropy, for the crystal as relaxed in r²SCAN", "program": "dft"}, "notes": ["The remaining notes are on the crystal's structure and ground state.", "r²SCAN can give a metal moments that are too large, or that the real one lacks, and can choose the wrong order."], "structure": {"cell": {"a": 4.595, "b": 20.77, "c": 3.03}, "sites": [["Zr", "4i", 0, 0.0737, 0], ["Ti", "4i", 0, 0.214, 0], ["In", "2c", 0.5, 0, 0.5], ["In", "4j", 0, 0.3445, 0.5]], "relaxed_in": "r²SCAN", "starting_structure": "a calculated one from the Alexandria database"}, "ground_state": {"method": "r²SCAN", "program": "dft", "energy_above_hull_meV_per_atom": 52, "magnetic_order": "antiferromagnetic"}, "notes_on_the_results": {"notes": ["The anisotropy is not settled, since the spins' response to spin–orbit coupling could not be solved."]}, "run_times": {"this_calculation": ["r²SCAN single point with force-theorem magnetic anisotropy, stopped by an error (14 atoms, 168 k-points, spin-polarised): 86 s on 16 vCPUs (Intel Xeon)."]}}